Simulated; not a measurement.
{"formula": "CsHBrCl", "space_group": "Ima2", "property": "lattice thermal conductivity", "of": {"temperature_K": 300}, "method": {"name": "the phonons' Boltzmann equation with three-phonon, four-phonon and isotope scattering, and wave-like tunnelling between branches, on forces from r²SCAN+rVV10", "program": "The DFT code, phono3py 4.13 and FourPhonon 1.3, with our own scripts for the force constants", "known_error": "In our tests near 300 K, some in PBEsol, crystals that were too anharmonic for this method or had imaginary modes came out at 0.3 to 4 times the measured value."}, "notes": ["Br and Cl are ordered here on sites with like surroundings, over which a real sample may mix them at random. The conductivity is the ordered model's. Scattering by disorder is left out, so the disordered alloy's may be several times lower, above all where it mixes unlike masses.", "Wavevectors q are in the reciprocal axes of the conventional cell.", "The remaining notes are on the crystal's structure and ground state.", "The gap of a halide in r²SCAN+rVV10 is typically 25 to 35% too narrow, by our tests."], "caution": "Some of these results are doubtful; see the notes after them.", "structure": {"cell": {"a": 8.937, "b": 7.47, "c": 7.516}, "sites": [["Cs", "4a", 0, 0, 0], ["H", "4b", 0.25, 0.0257, 0.4707], ["Br", "4b", 0.25, 0.646, 0.1475], ["Cl", "4b", 0.25, 0.1638, 0.3364]], "relaxed_in": "r²SCAN+rVV10", "starting_structure": "a calculated one, made by putting other elements into a structure from the Materials Project or the Crystallography Open Database and relaxing it with the learned potential PET-OMat"}, "values": {"conductivity_W_per_m_K": null}, "ground_state": {"method": "r²SCAN+rVV10", "program": "dft", "energy_above_hull_meV_per_atom": 3, "magnetic_order": "none"}, "notes_on_the_results": {"notes": ["The conductivity isn't settled, since in displacements as large as thermal motion's at 300 K the cubic forces are 34.0% of the harmonic ones, and we trust force constants of the lattice at rest only up to 30%. The fitted force constants give no imaginary phonon.", "The calculation gives its phonons a mean width of 14.1% of their frequencies, which is too wide for the method, whose limit is 8%. That width may be the method's error, since the crystal has stiff bonds, with phonons up to 1499 cm⁻¹, and where such bonds swing, as in a molecular ion, this method can overstate four-phonon scattering. Without four-phonon scattering, whose calculated rates are unsure once they are so high, the mean width would be 6.8%. The solution itself came to 0.54 W/(m K), as a mean over directions. That and the figures below may be far off, and count as no values. In our tests, crystals that were too anharmonic mostly came out at 0.4 to 0.9 times their measured conductivities, but CuI at 4 times. The force constants were fitted to the forces in 178 randomly displaced supercells, with Born charges found by perturbation theory with r²SCAN.", "By direction, the solution came to 0.35 W/(m K) along a, 0.63 along b and 0.63 along c.", "The heat capacity is 1.07 MJ/(m³ K). In displacements as large as classical thermal motion's, the cubic forces are 34% of the harmonic ones. The strongest bonds set that figure, which says little of a loosely held atom. Over all the modes, most of which carry little heat, the phonons' widths are on average 14.1% of their frequencies, and would be 6.8% without four-phonon scattering. Four-phonon collisions make 34% of the scattering of those that carry the heat.", "Half of the heat is carried by phonons below 26 cm⁻¹, and nine tenths below 51, in a spectrum that reaches 1499 and whose widest gap runs from 712 to 1281. Half is carried by free paths of over 3.3 nm, in modes that hold 2.3% of the heat capacity. Half is carried by phonons that are faster than 1.1 km/s, and half by those that live longer than 2.6 ps. These medians follow whichever modes still carry the heat, so more scattering can raise them.", "By frequency, in steps of 10 cm⁻¹ from zero, the shares of the heat are 16, 22, 19, 21, 11, 5 and 3%, with 3% above 70. By branch, counted from the lowest at each wavevector, the first 6 carry 22, 24, 19, 8, 13 and 4%, and the other 18 together 9%.", "These are the 8 modes with the largest shares of the heat on this mesh of 1,458 wavevectors, each with its number of equivalent wavevectors, its frequency, speed and lifetime, and their joint share: branch 3 at q = (0, 1/9, 1/9), ×4, 19 cm⁻¹, 2.7 km/s, 10 ps, 2.4%; branch 1 at q = (1/9, 0, 1/9), ×4, 7 cm⁻¹, 1.1 km/s, 66 ps, 2.3%; branch 3 at q = (0, 1/9, 0), ×2, 12 cm⁻¹, 2.5 km/s, 17 ps, 1.9%; branch 1 at q = (1/9, 1/9, 0), ×4, 7 cm⁻¹, 1.1 km/s, 51 ps, 1.8%; branch 3 at q = (1/9, 0, 0), ×2, 9 cm⁻¹, 2.2 km/s, 23 ps, 1.7%; branch 3 at q = (0, 0, 1/9), ×2, 12 cm⁻¹, 2.4 km/s, 15 ps, 1.6%; branch 2 at q = (1/9, 1/9, 1/9), ×8, 10 cm⁻¹, 1.2 km/s, 18 ps, 1.3%; branch 1 at q = (1/9, 1/9, 1/9), ×8, 9 cm⁻¹, 1.1 km/s, 17 ps, 1.2%. The modes nearest Γ also stand for the longer waves that the mesh misses, so their shares, and those of the lowest frequencies, depend on the mesh. The four-phonon rates are sampled at random, so the lifetime and share of a mode that is scattered mostly that way can be far off.", "It would be 29% higher without four-phonon scattering, the same with one isotope of each element, and 1% lower by relaxation times, which treat every collision as resisting the flow. Tunnelling between modes gives 54% of it, or 0.29 W/(m K), which is left out of the shares of the heat above. Our own correction for the longest sound waves, which phono3py's mesh samples poorly, gives 4% of the conductivity. In grains of 100 nm, whose walls scatter every phonon, it is 0.51 W/(m K), or 94% as much. That includes 0.29 W/(m K) of tunnelling, which was calculated again with the walls' scattering added to the modes' widths. Of the heat in those grains, tunnelling aside, half is carried below 28 cm⁻¹ and nine tenths below 52, and the lowest three branches carry 62%. With tunnelling, the conductivity within such a grain is 0.33 W/(m K) along a, 0.60 along b and 0.61 along c. Tunnelling isn't calculated again for the mean values without four-phonon scattering and with one isotope of each element, but is held at 0.29 W/(m K).", "By the fitted force constants, the lowest optical mode at Γ is 23 cm⁻¹, with 60% of its kinetic energy on Cs, 22% on Br and 18% on Cl; and the lowest mode of the waves that double the cell, at q = (0, 1/2, 1/2), is 21 cm⁻¹, with 72% of its kinetic energy on Cs and 20% on Br. Under 40 cm⁻¹ the fit can be off by tens of cm⁻¹, and can hide a weak instability. A mode can be low because its atoms are heavy, so these shares needn't show which atom is held most loosely.", "At 300 K its phonons are strongly damped. Heat then also shifts their frequencies, which is left out, and can change the value by a third or more. The widths and the four-phonon share may be too high, and the conductivity too low, since the crystal has stiff bonds, with phonons up to 1499 cm⁻¹, and where such bonds swing, as in a molecular ion, this method can overstate four-phonon scattering. Hydrogen's zero-point motion is large, and its effect on the force constants is left out. In our test, r²SCAN gave LiH 1.5 times its measured conductivity, and NaH 3 times a pressed pellet's.", "A separate calculation of its harmonic spectrum, by frozen waves, found no imaginary mode at its own wavevectors."]}, "run_times": {"this_property": ["Drawing of randomly displaced supercells: 2 s on 4 vCPUs (AMD EPYC).", "r²SCAN+rVV10 single point, 70 runs: from 5 s to 14 s (both of those: 40 atoms, 4 k-points) on 16 vCPUs, summing to 8.9 min.", "r²SCAN+rVV10 single point, 112 runs: from 8 s (24 atoms, 4 k-points) to 23 s (32 atoms, 4 k-points) on 4 vCPUs (Intel Xeon), summing to 26 min.", "r²SCAN DFPT permittivity and Born charges with their ground state (8 atoms, 45 k-points, further k-points of its own for the field's response): 9 s on 16 vCPUs (Intel Xeon).", "phono3py and FourPhonon, phonon Boltzmann transport with three-phonon scattering and randomly sampled four-phonon processes, after a fit of force constants to given forces (8 atoms, 1,458 three-phonon q-points): 3.9 min on 16 vCPUs (AMD EPYC).", "Together these used 5.2 vCPU-hours."]}}